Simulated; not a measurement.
{"formula": "PbI2", "space_group": "P-3m1", "property": "Seebeck coefficient against doping and temperature", "of": {"carriers": "electrons"}, "method": {"name": "Boltzmann equation at a constant relaxation time, on r²SCAN's bands with spin–orbit coupling and without rVV10", "program": "The DFT code and BoltzTraP2 26.3.1", "known_error": "In our only tests with gaps over 1 eV in r²SCAN, on three oxides and TiCoSb, whose gaps reach 2.2 eV, it fell short of all 14 measured coefficients, typically by a third."}, "notes": ["BoltzTraP2 interpolated the bands from 103 k-points that symmetry leaves distinct, and misses further points near the edges by about 1 meV.", "Each mass is that of one parabolic band with as many electrons and the same conductivity or Seebeck coefficient.", "While one sign of carrier conducts, the coefficient depends on how the relaxation time changes with energy, and not on its length. The second set of values has scattering in proportion to the density of states, which in doped crystals missed measurements by more, nearly always falling short, and sometimes had the wrong sign.", "The highest power factor is sought among the dopings of 10¹⁷ to 10²¹ per cm³ that give the coefficient the carriers' own sign, and leave the Fermi level within 0.5 eV of the gap.", "Doping only moves the Fermi level in the static crystal's bands, which is crude at 10²¹ per cm³. Phonon drag and polarons are left out, and whether the crystal can be so doped or so heated isn't calculated.", "The remaining notes are on the crystal's structure and ground state.", "Without spin–orbit coupling, the gap in r²SCAN+rVV10 of a halide of Tl or Pb is typically about 10% too narrow.", "With spin–orbit coupling a gap in r²SCAN+rVV10 is usually too narrow, so it needn't be nearer the real one than the gap without."], "caution": "Some of these results are doubtful; see the notes after them.", "values": {"net_doping_per_cm3": [1e+18, 1e+19, 1e+20, 1e+21], "seebeck_coefficient_microvolt_per_K": {"300 K": [-408, -220, -85, -20], "600 K": [-517, -322, -151, -40], "900 K": [-579, -383, -198, -60]}, "seebeck_coefficient_with_scattering_by_density_of_states_microvolt_per_K": {"300 K": [-341, -156, -26, -5], "600 K": [-438, -244, -81, -13], "900 K": [-501, -305, -128, -21]}, "seebeck_coefficient_by_axis_microvolt_per_K": {"a": {"300 K": [-410, -221, -87, -18], "600 K": [-519, -324, -153, -37], "900 K": [-581, -384, -199, -56]}, "c": {"300 K": [-385, -194, -27, -87], "600 K": [-460, -263, -79, -142], "900 K": [-533, -337, -168, -174]}}, "conductivity_over_relaxation_time_1e18_per_ohm_m_s": {"300 K": [0.072, 0.7, 5.7, 30], "600 K": [0.059, 0.58, 5.1, 30], "900 K": [0.05, 0.49, 4.5, 29]}, "conductivity_over_relaxation_time_by_axis_1e18_per_ohm_m_s": {"a": {"300 K": [0.1, 1.0, 8.3, 44], "600 K": [0.085, 0.84, 7.4, 43], "900 K": [0.072, 0.71, 6.6, 42]}, "c": {"300 K": [0.012, 0.11, 0.57, 2.1], "600 K": [0.0069, 0.065, 0.4, 2.5], "900 K": [0.0044, 0.043, 0.32, 3.0]}}, "undoped_seebeck_coefficient_microvolt_per_K": {"900 K": -388}, "undoped_seebeck_coefficient_with_scattering_by_density_of_states_microvolt_per_K": {"900 K": -832}, "undoped_seebeck_coefficient_by_axis_microvolt_per_K": {"a": {"900 K": -543}, "c": {"900 K": 854}}, "undoped_conductivity_over_relaxation_time_1e18_per_ohm_m_s": {"900 K": 0.00013}, "undoped_conductivity_over_relaxation_time_by_axis_1e18_per_ohm_m_s": {"a": {"900 K": 0.00017}, "c": {"900 K": 4.2e-05}}, "undoped_carriers_of_each_sign_per_cm3": {"900 K": 1800000000000000.0}, "fermi_level_above_the_conduction_band_bottom_eV": {"300 K": [-0.06, 0.01, 0.12, 0.42], "600 K": [-0.18, -0.06, 0.1, 0.42], "900 K": [-0.33, -0.15, 0.05, 0.4]}, "conductivity_mass_in_electron_masses": {"300 K": [0.39, 0.4, 0.49, 0.93], "600 K": [0.48, 0.48, 0.56, 0.95], "900 K": [0.57, 0.57, 0.63, 0.98]}, "seebeck_mass_in_electron_masses": {"300 K": [0.52, 0.53, 0.64, 0.65], "600 K": [0.6, 0.61, 0.66, 0.67], "900 K": [0.65, 0.65, 0.68, 0.68]}, "highest_power_factor_over_relaxation_time_1e10_W_per_m_K2_s": {"300 K": 4.2, "600 K": 12, "900 K": 19}, "doping_at_that_power_factor_per_cm3": {"300 K": 5e+19, "600 K": 1e+20, "900 K": 2e+20}, "seebeck_coefficient_at_that_power_factor_microvolt_per_K": {"300 K": -115, "600 K": -142, "900 K": -155}, "gap_of_these_bands_eV": 1.75}, "structure": {"cell": {"a": 4.56, "c": 7.053}, "sites": [["Pb", "1a", 0, 0, 0], ["I", "2d", "1/3", "2/3", 0.2667]], "relaxed_in": "r²SCAN+rVV10", "starting_structure": "a measured one from the Crystallography Open Database"}, "ground_state": {"method": "r²SCAN+rVV10", "program": "dft", "energy_above_hull_meV_per_atom": 0, "magnetic_order": "none"}, "notes_on_the_results": {"notes": ["The bands have a gap of 1.75 eV, against a gap of 2.63 eV without spin–orbit coupling.", "Within 0.3 eV of their bottom, the conduction bands have minima at A (one valley). Valleys with a barrier of under 15 meV between them count as one.", "The undoped values hang on the gap, and the coefficient above all on the assumption that electrons and holes have the same relaxation time. At 900 K they hold only for a perfect crystal, since a real one's defects can outnumber so few carriers. At 900 K the coefficient can be tens of μV/K off, since the sums count no state over 18 kT from the Fermi level. At 300 and 600 K the gap is too wide for the sums to give them.", "The values without an axis are for grains of all orientations side by side. It can conduct under 5% as well along c as it does at best, so the coefficient there is of little use."]}, "run_times": {"this_property": ["r²SCAN single point, 2 runs (3 atoms): 5 s (100 k-points) and 8 s (384 k-points) on 4 vCPUs (AMD EPYC).", "r²SCAN single point with band energies, 2 runs (3 atoms, 100 k-points): 5 s (bands at 7 k-points) and 8 s (bands at 68 k-points) on 4 vCPUs (AMD EPYC).", "r²SCAN+SOC single point with band energies, 3 runs (3 atoms, 100 k-points): from 11 s (bands at 14 k-points) to 17 s (bands at 71 k-points) on 4 vCPUs (Intel Xeon), summing to 45 s.", "BoltzTraP2, band interpolation and Boltzmann transport (3 atoms, 5 bands, 103 irreducible k-points): 5 s on 4 vCPUs (AMD EPYC).", "BoltzTraP2, band interpolation and search for valleys (3 atoms, 5 bands, 103 irreducible k-points): 4 s on 4 vCPUs (AMD EPYC).", "Together these used 5.3 vCPU-minutes."]}}